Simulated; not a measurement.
{"material": "amorphous Si₆₁Al₃₉ oxynitride with 42% N", "nominal_atomic_percent": {"Al": 15.65, "N": 25.14, "O": 34.72, "Si": 24.48}, "how_its_cells_were_made": "The learned potential PET-MAD-S 1.6 cooled 6 melts of about 100 atoms (starting temperature 3900 to 4200 K) at 85 to 93 K/ps, with its pressure corrected to DFT's, to 45% of their starting temperature, and then to 300 K in a few ps. VASP, in r²SCAN+rVV10 without spin, then relaxed each glass's atoms and volume at 0 K. Springs kept the hot anions from pairing. So fast a quench leaves more disorder than a real glass has, and the composition may really crystallise or unmix.", "cell": "Number 4 of 6. One cell's values scatter about the glass's.", "atoms_in_the_cell": {"Al": 16, "N": 26, "O": 35, "Si": 25}, "structure": {"method": "A learned potential's quench, last relaxed in r²SCAN+rVV10 by our DFT code.", "cubic_cell_side_angstrom": 10.463, "positions_angstrom": {"Al": [[5.07, 4.77, 1.15], [2.33, 8.17, 4.9], [1.77, 1.77, 10.01], [7.42, 6.34, 0.06], [3.66, 0.77, 4.92], [7.58, 7.89, 7.61], [4.26, 6.16, 5.73], [0.26, 9.86, 0.7], [0.34, 8.08, 3.25], [6.58, 3.69, 9.82], [6.16, 5.69, 8.03], [4.01, 4.6, 8.29], [10.14, 3.11, 3.14], [6.44, 2.53, 3.26], [2.63, 10.1, 7.99], [8.16, 0.62, 2.15]], "N": [[8.59, 3.14, 10.22], [9.17, 0.43, 0.69], [6.95, 4.74, 1.04], [9.36, 8.14, 7.49], [3.99, 7.9, 5.44], [0.21, 8.31, 10.17], [9.16, 6.03, 10.1], [7.78, 9.51, 3.12], [5.36, 10.31, 4.85], [4.26, 6.28, 1.84], [9.96, 4.59, 7.45], [1.21, 9.11, 7.55], [8.26, 2.57, 2.64], [0.48, 4.16, 9.69], [3.75, 2.28, 5.98], [6.61, 7.27, 9.11], [1.29, 5.99, 1.02], [2.4, 3.98, 7.8], [9.52, 7.42, 2.12], [1.87, 6.92, 3.44], [4.99, 4.71, 9.79], [0.69, 9.71, 2.5], [5.91, 2.0, 10.0], [0.35, 4.34, 4.49], [2.83, 1.41, 3.22], [0.96, 2.89, 1.68]], "O": [[1.19, 1.78, 6.45], [5.16, 8.76, 2.8], [4.32, 0.27, 0.91], [6.34, 9.98, 9.35], [4.49, 6.13, 7.51], [3.73, 10.22, 6.67], [6.0, 1.38, 7.31], [3.76, 9.22, 9.1], [9.73, 10.45, 5.94], [9.66, 4.54, 1.84], [5.61, 5.5, 4.79], [7.53, 4.69, 8.65], [7.09, 6.5, 6.63], [3.18, 2.53, 0.64], [4.96, 8.41, 0.28], [5.9, 8.78, 7.28], [8.25, 4.8, 5.14], [0.42, 8.21, 5.09], [0.21, 1.48, 9.29], [2.71, 5.42, 5.44], [2.7, 1.42, 8.46], [7.61, 7.08, 4.09], [1.2, 6.5, 8.32], [8.17, 1.15, 8.62], [6.18, 2.69, 4.93], [5.12, 3.01, 1.97], [0.24, 1.45, 4.01], [2.71, 4.25, 3.04], [2.22, 10.01, 4.67], [2.73, 8.33, 1.24], [6.29, 0.88, 2.55], [5.44, 3.9, 7.29], [9.23, 2.61, 5.76], [1.97, 10.46, 0.06], [6.91, 7.35, 1.54]], "Si": [[6.56, 1.0, 8.77], [1.49, 0.37, 3.41], [2.52, 2.45, 7.11], [2.59, 6.8, 1.84], [5.25, 7.63, 1.69], [2.53, 2.78, 2.3], [1.02, 4.87, 8.23], [0.63, 4.41, 0.88], [10.25, 6.94, 0.6], [7.11, 5.92, 5.09], [9.63, 4.22, 5.8], [8.04, 7.88, 2.74], [4.84, 9.2, 6.04], [10.36, 9.05, 6.45], [9.21, 4.54, 9.14], [1.82, 5.17, 4.15], [9.18, 1.51, 9.86], [10.31, 1.45, 5.64], [8.29, 3.75, 1.35], [5.5, 8.63, 9.12], [6.13, 9.92, 3.44], [0.36, 7.93, 8.52], [3.4, 9.51, 0.31], [4.76, 1.82, 0.75], [5.39, 2.57, 6.34]]}}, "density": {"method": "The volume that VASP's r²SCAN+rVV10 gave after the learned potential's quench.", "known_error": "It was 4% from the measured density (root mean square) in 45 oxide glasses and dense films.", "g_per_cm3": 2.98}, "thermal_conductivity": {"method": "Calculated by the harmonic theory of Allen and Feldman, in r²SCAN+rVV10 without spin, by our plane-wave PAW DFT code. That relaxed the cell's atoms again at its volume, to 0.003 eV/Å, and found its force constants by perturbation theory, at 500 eV and Γ. They were interpolated to 4×4×4 wavevectors, with the long-ranged forces of the Born charges. A mode's diffusivity sums its couplings to the others by the heat flux, and we gave that sum's delta function a Gaussian's standard deviation of 1.6 meV, which is four spacings of the lower half of the modes. The modes have Bose–Einstein statistics, and the structure is frozen at every temperature. Anharmonicity, the long free paths of sound waves, any electrons' heat and a film's interfaces are left out.", "known_error": "It usually reads low, and it failed its check on films. For about 55 bulk oxide glasses at room temperature, it gave a median 0.8 of the measured value, and 0.65 to 1.1 for eight in ten. About a quarter of those were measured as diffusivities, which we multiplied by our own heat capacities. For 19 oxide and nitride films the median was 0.8 too, but that range was 0.5 to 1.6, and it predicted the changes between one laboratory's films no better than assuming none. In–Zn and In–Ga–Zn oxides read 0.45 to 0.75, and no oxide of Hf or Zr could be checked. Other temperatures are nearly unchecked, and the cold values can be much lower still, as Si₃N₄'s was at 100 K.", "cautions": ["Some of these results are doubtful; see the notes after them."], "at_300_k_w_per_m_k": 1.32, "along_x_y_and_z_at_300_k_w_per_m_k": [1.38, 1.29, 1.29], "by_temperature_w_per_m_k": {"100 K": 0.504, "150 K": 0.799, "200 K": 1.03, "250 K": 1.19, "300 K": 1.32, "400 K": 1.49, "500 K": 1.59, "600 K": 1.66}, "notes_on_the_results": {"cautions": ["In this cell, halving or doubling the Gaussian changes the value at 100 K by 12%."]}}, "dielectric_response": {"method": "Perturbation theory in r²SCAN+rVV10 by our DFT code, on a shifted 2×2×2 mesh, with the ions' part from the harmonic modes at Γ. One soft mode can dominate that part in a cell.", "known_error": "These weren't themselves checked against measurements. In 356 oxide cells both constants were a median 2% above those of a method in VASP, whose static constant erred by about 25% against measured oxides. That one was 1.6 to 1.8 times too high for five of nine films with much La or Zr, and only 0.4 to 0.6 of the four highest measured constants, those of Nb₂O₅, SrTa₂O₆, LaLuO₃ and a bismuth borate.", "electronic_dielectric_constant": 3.26, "static_dielectric_constant": 7.95, "mean_born_charges_e": {"Al": 2.77, "N": -2.25, "O": -1.94, "Si": 3.28}}, "run_times": ["r²SCAN+rVV10 relaxation, perturbation theory with a field and Allen–Feldman sums in our DFT code (102 atoms): 314 s on 16 vCPUs (AMD EPYC)."]}